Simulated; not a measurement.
{"formula": "Ba2ZrTiN4", "space_group": "P4mm", "property": "phonon spectrum", "method": {"name": "harmonic phonons by finite displacements in r²SCAN", "program": "The DFT code for the forces and phonopy 4.13 for the interpolation, with our own scripts for the force constants and sums", "known_error": "In our tests of r²SCAN on insulators without moments, the highest optical frequency at Γ, without any longitudinal shift, was typically 1.3% from the measured one (91 crystals) and the entropy at 298 K 1.2% (62), with nine in ten within about 6 and 4%, but one soft polar mode was 30% too low."}, "notes": ["The force constants are from frozen waves at 12 distinct wavevectors, on a superlattice that is at least 16 Å across.", "The LO–TO splitting is from Born charges and ε∞ found by perturbation theory with r²SCAN.", "The optical frequencies at Γ are without the shift of the longitudinal modes.", "The sums over the modes are given whether or not the crystal survives to each temperature, and leave out anharmonicity and thermal expansion.", "An instability between the calculated wavevectors could be missed, as could a weak one to a uniform strain.", "The Debye temperature is that of a Debye spectrum with the same mean frequency, and can lie far from the usual one, which rests on the sound waves.", "The dispersion's lines are in the reciprocal axes of the conventional cell, and run from Γ up to the wave that doubles the primitive cell. A point with * is interpolated, which is least sure for the lowest branches, and can make a real mode imaginary. At ζ = 0 the longitudinal modes have their shift for that direction.", "The remaining notes are on the crystal's structure and ground state.", "The gap in r²SCAN is typically 20 to 30% too narrow, by our tests."], "structure": {"cell": {"a": 4.066, "c": 8.283}, "sites": [["Ba", "1a", 0, 0, 0], ["Ba", "1b", 0.5, 0.5, 0.3191], ["Zr", "1a", 0, 0, 0.5948], ["Ti", "1b", 0.5, 0.5, 0.7635], ["N", "1a", 0, 0, 0.3531], ["N", "1b", 0.5, 0.5, 0.9816], ["N", "2c", 0.5, 0, 0.6924]], "relaxed_in": "r²SCAN", "starting_structure": "a calculated one from the Open Quantum Materials Database"}, "values": {"has_imaginary_modes": false, "highest_frequency_cm-1": 821, "optical_frequencies_at_gamma_cm-1": [79, 79, 98, 98, 114, 120, 195, 195, 238, 238, 267, 327, 327, 328, 357, 357, 513, 596, 596, 627, 779], "highest_longitudinal_frequency_at_gamma_cm-1": 820, "frequencies_at_zone_boundary_cm-1": {"Z": [45, 45, 54, 54, 82, 98, 103, 103, 145, 194, 194, 241, 241, 283, 326, 326, 329, 357, 357, 514, 596, 596, 712, 821], "R": [68, 71, 75, 79, 114, 120, 159, 166, 175, 221, 275, 278, 298, 341, 346, 361, 401, 447, 448, 555, 561, 566, 707, 751], "X": [68, 79, 79, 81, 121, 123, 163, 165, 176, 221, 269, 277, 291, 344, 346, 351, 414, 447, 449, 555, 570, 572, 700, 742], "M": [77, 77, 85, 88, 120, 120, 152, 152, 216, 216, 221, 250, 250, 293, 332, 332, 368, 420, 420, 496, 574, 628, 748, 749], "A": [90, 93, 94, 94, 116, 116, 157, 157, 210, 220, 220, 240, 240, 285, 333, 333, 368, 420, 420, 496, 571, 621, 752, 753]}, "dispersion_cm-1": {"(ζ, 0, 0)": {"ζ = 0": [0, 0, 0, 79, 80, 98, 114, 120, 121, 195, 199, 238, 239, 267, 327, 328, 330, 357, 513, 558, 596, 627, 641, 779], "ζ = 1/8*": [28, 40, 53, 80, 82, 104, 109, 123, 142, 203, 222, 244, 257, 273, 325, 330, 343, 370, 497, 566, 591, 613, 656, 774], "ζ = 1/4": [56, 59, 80, 86, 90, 101, 132, 137, 168, 216, 257, 258, 264, 315, 326, 336, 371, 402, 472, 573, 579, 595, 676, 762], "ζ = 3/8*": [66, 72, 80, 86, 109, 116, 145, 164, 178, 221, 266, 271, 282, 334, 343, 348, 399, 433, 455, 563, 571, 580, 692, 749], "ζ = 1/2": [68, 79, 79, 81, 121, 123, 163, 165, 176, 221, 269, 277, 291, 344, 346, 351, 414, 447, 449, 555, 570, 572, 700, 742]}, "(ζ, ζ, 0)": {"ζ = 0": [0, 0, 0, 79, 80, 98, 114, 120, 121, 195, 199, 238, 239, 267, 327, 328, 330, 357, 513, 558, 596, 627, 641, 779], "ζ = 1/8*": [29, 40, 74, 82, 88, 104, 114, 124, 157, 210, 229, 251, 264, 283, 310, 344, 347, 369, 487, 578, 581, 608, 670, 770], "ζ = 1/4": [56, 67, 87, 93, 103, 116, 134, 134, 201, 229, 246, 250, 275, 284, 316, 373, 374, 398, 448, 546, 582, 605, 709, 756], "ζ = 3/8*": [73, 80, 88, 91, 116, 119, 147, 160, 200, 220, 247, 249, 273, 289, 314, 365, 387, 407, 420, 511, 574, 620, 739, 749], "ζ = 1/2": [77, 77, 85, 88, 120, 120, 152, 152, 216, 216, 221, 250, 250, 293, 332, 332, 368, 420, 420, 496, 574, 628, 748, 749]}, "(0, 0, ζ)": {"ζ = 0": [0, 0, 0, 79, 79, 98, 98, 116, 170, 195, 195, 238, 238, 271, 327, 327, 328, 357, 357, 520, 596, 596, 710, 820], "ζ = 1/8*": [13, 13, 24, 77, 77, 100, 100, 116, 166, 195, 195, 238, 238, 273, 327, 327, 328, 357, 357, 519, 596, 596, 710, 820], "ζ = 1/4*": [25, 25, 47, 70, 70, 101, 101, 113, 157, 195, 195, 239, 239, 278, 327, 327, 328, 357, 357, 517, 596, 596, 711, 820], "ζ = 3/8*": [37, 37, 61, 61, 69, 103, 103, 106, 149, 194, 194, 241, 241, 282, 327, 327, 329, 357, 357, 515, 596, 596, 712, 821], "ζ = 1/2": [45, 45, 54, 54, 82, 98, 103, 103, 145, 194, 194, 241, 241, 283, 326, 326, 329, 357, 357, 514, 596, 596, 712, 821]}}, "density_of_states": {"bin_width_cm-1": 50, "percent_of_modes": [1, 17, 12, 7, 8, 11, 8, 7, 6, 2, 3, 6, 3, 1, 4, 3, 0]}, "mean_frequency_cm-1": 308, "mean_frequency_by_element_cm-1": {"Ba": 95, "Zr": 237, "Ti": 320, "N": 429}, "debye_temperature_of_the_mean_frequency_K": 591, "widest_gap_cm-1": 13, "branch_groups": [{"branches": 22, "range_cm-1": [0, 628], "kinetic_energy_percent": {"N": 46, "Ba": 27, "Zr": 13, "Ti": 13}}, {"branches": 2, "range_cm-1": [641, 821], "kinetic_energy_percent": {"N": 89}}], "zero_point_energy_meV_per_atom": 57.3, "vibrational_free_energy_meV_per_atom": {"50 K": 57, "100 K": 54, "200 K": 42, "298 K": 20, "600 K": -82, "1000 K": -273}, "vibrational_entropy_J_per_K_mol_atoms": {"50 K": 2.5, "100 K": 7.5, "200 K": 16.8, "298 K": 24.2, "600 K": 39.7, "1000 K": 51.9}, "isochoric_heat_capacity_J_per_K_mol_atoms": {"50 K": 4.8, "100 K": 10.1, "200 K": 16.8, "298 K": 20.1, "600 K": 23.5, "1000 K": 24.4}, "isochoric_specific_heat_at_298_K_J_per_g_K": 0.343, "mean_on_site_force_constant_N_per_m": {"Ba": 84, "Zr": 388, "Ti": 357, "N": 180}, "rms_displacement_along_one_axis_at_298_K_Å": {"Ba": 0.091, "Zr": 0.062, "Ti": 0.065, "N": 0.089}, "rms_displacement_along_one_axis_at_0_K_Å": {"Ba": 0.038, "Zr": 0.032, "Ti": 0.038, "N": 0.06}, "rms_displacement_by_axis_at_298_K_Å": {"Ba": {"c": 0.092, "perpendicular to c": 0.09}, "Zr": {"c": 0.065, "perpendicular to c": 0.061}, "Ti": {"c": 0.068, "perpendicular to c": 0.064}, "N": {"c": 0.093, "perpendicular to c": 0.086}}}, "ground_state": {"method": "r²SCAN", "program": "dft", "energy_above_hull_meV_per_atom": 8, "magnetic_order": "none"}, "notes_on_the_results": {"notes": ["The zone's boundary is listed only where a wave doubles the cell. The softest mode there has 40% of its kinetic energy on Ba, 29% on Zr, 17% on N and 14% on Ti, and moves the atoms mostly perpendicular to c."]}, "run_times": {"this_property": ["r²SCAN single point, 15 runs (8 atoms, 256 k-points): 16 to 42 s each on 4 vCPUs (AMD EPYC), summing to 6.4 min.", "r²SCAN single point, 75 runs: from 13 s (16 atoms, 128 k-points) to 48 s (32 atoms, 64 k-points) on 16 vCPUs (AMD EPYC), summing to 33 min.", "r²SCAN DFPT permittivity and Born charges with their ground state (8 atoms, 192 k-points, further k-points of its own for the field's response): 14 s on 16 vCPUs (AMD EPYC).", "phonopy, phonon spectrum and thermal properties from given force constants (8 atoms): 2 s on 4 vCPUs (AMD EPYC).", "phonopy, phonon density of states from given force constants (8 atoms): 2 s on 4 vCPUs (AMD EPYC).", "phonopy, phonon dispersion from given force constants (8 atoms): 2 s on 4 vCPUs (AMD EPYC).", "Together these used 9.3 vCPU-hours."]}}